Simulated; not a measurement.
{"formula": "Rb3LiTh2S6", "space_group": "C2/m", "property": "refractive index and optical absorption", "method": {"name": "r²SCAN+rVV10 by independent particles, moved to HSE06's gap, without excitons, local fields, phonons or spin–orbit coupling", "program": "dft", "known_error": "In our tests on 54 crystals with direct gaps over 1.2 eV, it missed the refractive index measured below the gap by 3% on average, while Abbe numbers were about a quarter too high, and absorption near the edge was often only half the measured."}, "notes": ["The onsets share the error of HSE06's gap. In our tests on 150 semiconductors to which it gave 1 to 4 eV, HSE06 missed the measured gap by 0.3 eV on average, and was up to about 1 eV too narrow in ionic ones.", "Coordinates of k are in the reciprocal axes of the conventional cell.", "The remaining notes are on the crystal's structure and ground state.", "The gap in r²SCAN+rVV10 is typically 20 to 30% too narrow, by our tests."], "structure": {"cell": {"a": 7.209, "b": 12.507, "c": 7.954, "beta": 107.31}, "sites": [["Rb", "2a", 0, 0, 0], ["Rb", "4g", 0, 0.342, 0], ["Li", "2d", 0, 0.5, 0.5], ["Th", "4h", 0, 0.1672, 0.5], ["S", "4i", 0.2208, 0, 0.6936], ["S", "8j", 0.24, 0.326, 0.6999]], "relaxed_in": "r²SCAN+rVV10", "starting_structure": "a calculated one from the Alexandria database"}, "values": {"refractive_index_at_long_wavelengths": 2.12, "electronic_permittivity": 4.49, "refractive_index_at_589_nm": 2.21, "refractive_index_at_589_nm_by_polarisation": {"perpendicular to the ab plane": 2.14, "along b": 2.24, "along a": 2.25}, "birefringence_at_long_wavelengths": 0.083, "birefringence_at_589_nm": 0.104, "abbe_number": 16, "onset_of_direct_absorption_at_1_per_μm_eV": 3.96, "onset_above_band_gap_eV": 0.17, "onset_of_direct_absorption_at_10_per_μm_eV": 4.15, "direct_absorption_at_589_nm_per_μm": 0, "efficiency_of_an_ideal_solar_cell_0.5_μm_thick_by_direct_absorption_percent": 0.1}, "ground_state": {"method": "r²SCAN+rVV10", "program": "dft", "energy_above_hull_meV_per_atom": 21, "magnetic_order": "none"}, "notes_on_the_results": {"notes": ["Every transition is moved up by 0.56 eV, which makes the least direct gap 3.82 eV, as in HSE06. The band gap in HSE06 is 3.79 eV, and without phonons nothing is absorbed between the two.", "The transition across r²SCAN+rVV10's least direct gap, at the zone-boundary point k = (0, 1, 0), is forbidden or nearly so: its Kane energy 2|p|²/m is under 0.01 eV. The first transition at that point whose mean Kane energy is 1 eV or more lies 0.25 eV higher.", "The polarisations' onsets lie close together: their spread, from where one reaches 1 per μm to where all do, is 0.06 eV.", "Up to 11 eV, the mean ε₂, smoothed by 0.1 eV, has peaks of 6.5 at 5.7 eV and 6.4 at 9.1 eV."]}, "run_times": {"this_property": ["HSE06 single point with band energies (12 atoms, 18 k-points, bands at 7 k-points): 34 s on 16 vCPUs (Intel Xeon).", "r²SCAN+rVV10 single point with independent-particle optics (12 atoms, 60 k-points, 30-point k-mesh for the optics, 130 bands, k·p interpolation between the k-points): 1.8 min on 4 vCPUs (Intel Xeon).", "r²SCAN+rVV10 single point with independent-particle optics (12 atoms, 60 k-points, 1 k-point for the optics, 51 empty bands): 37 s on 4 vCPUs (Intel Xeon).", "Together these used 19 vCPU-minutes."]}}